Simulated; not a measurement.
{"formula": "CaS", "space_group": "Fm-3m", "property": "the optical frequencies, with the atoms that move in each", "method": {"name": "lattice dynamics at Γ, starting from the crystal as relaxed in HSE06+D3", "program": "our DFT code", "run_in": "HSE06+D3", "as_run": ["Our DFT code calculated the vibrations at Γ by perturbation theory in HSE06+D3, for the relaxed crystal."], "in_general": "The harmonic frequencies at the zone centre of the primitive cell are calculated in the ground state's own method and magnetic order, for a metal or an insulator. They leave out the longitudinal shift, anharmonicity and the rest of the zone, so they can't show that a crystal is stable. Against 15 or more crystals' measurements, r²SCAN's and HSE06's highest frequency was typically 2 or 3% off, more if soft. Our DFT code gives the force constants, or VASP the forces on displaced atoms, from which our own scripts take them. The scripts impose the crystal's symmetry and the acoustic sum rule, and find the modes."}, "notes": ["Our DFT code calculated the vibrations at Γ by perturbation theory in HSE06+D3, for the relaxed crystal."], "structure": {"cell": {"a": 5.608}, "sites": [["Ca", "4a", 0, 0, 0], ["S", "4b", 0.5, 0.5, 0.5]], "relaxed_in": "HSE06+D3", "starting_structure": "a measured one from the Crystallography Open Database"}, "values": {"lowest_optical_vibration_at_Γ_in_cm⁻¹": 249, "highest_vibration_at_Γ_without_the_longitudinal_shift_in_cm⁻¹": 249}, "notes_on_the_results": {"notes": ["Optical vibrations at Γ in cm⁻¹: 249 (×3). Its kinetic energy is 56% S and 44% Ca. In a polar crystal these are the transverse frequencies.", "Each element's frequency in cm⁻¹, if one of its atoms moved in every primitive cell, all in step, with the other atoms held, as a root mean square over sites and directions: Ca 166 and S 186. That leaves out the forces between an atom and its own copies, the nearest 4.0 Å away, so an atom that moved alone could be far faster. The root mean square of all the frequencies at Γ, with the three acoustic ones as zero, is 176 cm⁻¹."]}, "run_times": {"this_calculation": ["Our DFT code, HSE06+D3 DFPT Γ-point phonons with their ground state (2 atoms, 6×6×6 k-mesh): 35 s on 16 vCPUs (Intel Xeon)."]}}